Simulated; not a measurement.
{"formula": "YP5O14", "space_group": "C2/c", "property": "surface energy and band edges", "of": {"face": "(1 1 0)", "termination": "O (out of 3 O), with O (out of PO) at 0.99 Å, P (out of PO) at 1.36 Å, O (out of 3 O) at 1.65 Å, YO (out of YPO2) at 1.88 Å, PO (out of YPO2) at 2.14 Å, 2 O (out of 3 O) at 2.32 Å, O (out of PO) at 2.68 Å, P (out of PO) at 3.02 Å, 4 O at 3.35 Å, 2 P at 3.64 Å, 2 O (out of 3 O) at 3.95 Å and 2 O at 4.48 Å beneath it as cut"}, "method": {"name": "r²SCAN on a slab", "program": "dft"}, "notes": ["The cut isn't flat, but goes round some atoms.", "The cut breaks 7.1 Y–O (2.28 to 2.36 Å) and 1.8 P–O (1.64 Å) bonds per nm², for the two new faces together.", "The slab is bare and stoichiometric. A learned potential (PET-OMat) chose its cut and starting positions, from which r²SCAN relaxed it, with its middle held.", "The remaining notes are on the crystal's structure and ground state.", "The gap in r²SCAN is typically 20 to 30% too narrow, by our tests."], "caution": "Some of these results are doubtful; see the notes after them.", "structure": {"cell": {"a": 12.919, "b": 12.791, "c": 12.467, "beta": 91.43}, "sites": [["Y", "4e", 0, 0.0201, 0.25], ["Y", "4e", 0, 0.4684, 0.25], ["P", "8f", 0.0239, 0.3486, 0.5336], ["P", "8f", 0.146, 0.034, 0.9996], ["P", "8f", 0.1488, 0.1683, 0.6029], ["P", "8f", 0.1779, 0.2483, 0.2605], ["P", "8f", 0.1823, 0.3632, 0.8906], ["O", "8f", 0.0239, 0.3983, 0.4273], ["O", "8f", 0.0602, 0.4028, 0.6327], ["O", "8f", 0.0769, 0.0655, 0.087], ["O", "8f", 0.0855, 0.2393, 0.5223], ["O", "8f", 0.0899, 0.1287, 0.693], ["O", "8f", 0.0918, 0.3019, 0.9437], ["O", "8f", 0.113, 0.038, 0.8863], ["O", "8f", 0.1161, 0.1549, 0.2844], ["O", "8f", 0.1291, 0.3491, 0.2322], ["O", "8f", 0.1527, 0.4516, 0.8219], ["O", "8f", 0.1935, 0.0822, 0.5273], ["O", "8f", 0.2419, 0.2731, 0.8348], ["O", "8f", 0.2441, 0.2375, 0.636], ["O", "8f", 0.2496, 0.3966, 0.9916]], "relaxed_in": "r²SCAN", "starting_structure": "a calculated one from the Materials Project", "slab": {"atoms": 160, "thickness_A": 18.2, "surface_cell": {"a": 9.09, "b": 12.47, "gamma": 91.0}}}, "values": {"surface_energy_J_per_m2": null, "ionisation_energy_eV": null, "electron_affinity_eV": null}, "ground_state": {"method": "r²SCAN", "program": "dft", "energy_above_hull_meV_per_atom": 0, "magnetic_order": "none"}, "notes_on_the_results": {"notes": ["More than 3.5 Å below the face, neighbouring atoms move 0.6 Å against each other as the slab relaxes, so it may no longer be a piece of this crystal. So its figures are unreliable, and none is given as a value."], "on_the_method": {"known_error": "None applies, since it gives no value."}}, "run_times": {"this_property": ["The learned potential PET-OMat, first guess at the structure, which DFT may not use (80 atoms): 27 s on 4 vCPUs (AMD EPYC).", "The learned potential PET-OMat, screening and relaxations of candidate slabs, 6 runs: from 10 s (at most 128 atoms) to 35 min (at most 200 atoms, 9 faces) on 16 vCPUs (AMD EPYC), summing to 58 min.", "r²SCAN relaxation in a fixed cell, 5 runs (4 k-points, cell with vacuum): from 52 s (80 atoms, 7 steps) to 6.8 min (240 atoms, 9 steps) on 16 vCPUs, summing to 14 min.", "r²SCAN single point, 9 runs: from 19 s (80 atoms, 18 k-points) to 3.4 min (240 atoms, 6 k-points, cell with vacuum) on 16 vCPUs (Intel Xeon), summing to 10 min.", "r²SCAN single point with band energies, 4 runs: from 21 s (80 atoms, 9 k-points, bands at 1 k-point) to 7.6 min (240 atoms, 6 k-points, bands at 14 k-points, cell with vacuum) on 16 vCPUs (Intel Xeon), summing to 13 min.", "HSE06 single point with band energies (80 atoms, 9 k-points, bands at 1 k-point): 51 s on 32 vCPUs (Intel Xeon).", "HSE06 single point (160 atoms, 2 k-points, cell with vacuum): 5.6 min on 16 vCPUs (Intel Xeon).", "Together these used 27 vCPU-hours.", "These runs were for 3 cuts of its faces together."]}}